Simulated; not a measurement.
{"formula": "TaNbGaC", "space_group": "P6_3mc", "property": "relaxed structure and formation energy", "method": {"name": "r²SCAN", "program": "dft", "known_error": "On alloys and other crystals with few anions or none in our tests, it missed measured formation enthalpies by 0.05 eV per atom and volumes by 1.5% on average. Its competing phases and elements may have used any of our builds. Put on one zero, their energies agreed within 0.13 meV per atom in nine of ten, but about one magnetic run in fifty ended in another state."}, "notes": ["A learned potential took the relaxation's first steps, and DFT finished it. No distortion of lower symmetry was looked for, except any that an order of spins or orbitals brings, so the crystal may be unstable against one.", "The values with spin–orbit coupling rest on a further run, with no atom moved. All the others leave it out.", "The hull is built from a list of measured and predicted phases of these elements, in the same method. Most of those were relaxed by a learned potential and then loosely by DFT, which in a few left the potential's cell as it was.", "In our tests the cohesive energies of 22 transition metals missed by 0.4 eV per atom on average, and a compound carries its elements' errors in proportion.", "The states at the Fermi level are averaged over about 0.1 eV.", "The formation energy is relative to bcc Ta, bcc Nb, α-Ga and graphite.", "Our list of phases has no other structure of this formula, so none was compared."], "values": {"formation_energy_eV_per_atom": -0.593, "energy_above_hull_meV_per_atom": 9, "cohesive_energy_eV_per_atom": 6.8, "band_gap_eV": 0.0, "states_at_fermi_level_per_eV_per_atom": 0.4, "unenhanced_sommerfeld_coefficient_mJ_per_K2_per_mol_of_atoms": 0.94, "density_g_per_cm3": 10.32, "volume_Å3_per_atom": 14.31, "magnetic_order": "none", "formation_energy_with_spin_orbit_eV_per_atom": -0.594, "band_gap_with_spin_orbit_eV": 0.0, "states_at_fermi_level_with_spin_orbit_per_eV_per_atom": 0.41, "dimensions_of_bonding": 3, "is_polar": true, "nearest_neighbours_Å": {"Ta–C": 2.17, "Nb–C": 2.19, "Ta–Ga": 2.82}, "neighbours": {"Ta": "3 C at 2.17 Å, 3 Ga at 2.82 Å, 3 Nb at 3.04 Å and 6 Ta at 3.12 Å", "Nb": "3 C at 2.19 Å, 3 Ga at 2.82 Å, 3 Ta at 3.04 Å and 6 Nb at 3.12 Å", "Ga": "3 Ta at 2.82 Å, 3 Nb at 2.82 Å and 6 Ga at 3.12 Å [anticuboctahedron]", "C": "3 Ta at 2.17 Å and 3 Nb at 2.19 Å [CTa₃Nb₃ octahedron]"}, "lowest_mixture_of_other_formulas": [{"formula": "TaNb2GaC2", "space_group": "P6_3/mmc", "share_of_atoms": 0.488, "formation_energy_eV_per_atom": -0.666, "structure_is_from": "our own calculations"}, {"formula": "Ta2C", "space_group": "P-3m1", "share_of_atoms": 0.253, "formation_energy_eV_per_atom": -0.698, "structure_is_from": "the Materials Project"}, {"formula": "Nb5Ga13", "space_group": "Cmmm", "share_of_atoms": 0.209, "formation_energy_eV_per_atom": -0.363, "structure_is_from": "the Materials Project"}, {"formula": "Nb10Ga6C", "space_group": "P-31m", "share_of_atoms": 0.049, "formation_energy_eV_per_atom": -0.494, "structure_is_by_analogy": true}], "energy_above_that_mixture_meV_per_atom": 9}, "structure": {"cell": {"a": 3.121, "c": 13.567}, "sites": [["Ta", "2b", "1/3", "2/3", 0], ["Nb", "2b", "1/3", "2/3", 0.3191], ["Ga", "2b", "1/3", "2/3", 0.6594], ["C", "2a", 0, 0, 0.4109]], "relaxed_in": "r²SCAN", "before_relaxation": {"source": "a calculated one from the Open Quantum Materials Database", "space_group": "P6_3mc", "cell": {"a": 3.138, "c": 13.648}, "sites": [["Ta", "2b", "1/3", "2/3", 0], ["Nb", "2b", "1/3", "2/3", 0.3201], ["Ga", "2b", "1/3", "2/3", 0.6604], ["C", "2a", 0, 0, 0.4116]]}}, "notes_on_the_results": {"notes": ["Through its 3 C, Ta shares edges with 3 Nb, and corners with 6 Ta (Ta–C–Ta 92°) and 3 Nb. Through its 3 C, Nb shares edges with 3 Ta, and corners with 3 Ta and 6 Nb (Nb–C–Nb 91°). That count leaves out Ga.", "The relaxed crystal is itself among the listed phases, one from OQMD.", "No lower state came from starting with parallel or opposed spins."]}, "run_times": {"relaxation_and_ground_state": ["The learned potential PET-MAD, first guess at the structure, which DFT may not use (8 atoms): 15 s on 4 vCPUs (AMD EPYC).", "r²SCAN single point, 8 runs (8 atoms): from 6 s (432 k-points, light settings) to 18 s (1,024 k-points) on 4 vCPUs (AMD EPYC), summing to 82 s.", "r²SCAN single point, 3 runs (spin-polarised, light settings): from 17 s (16 atoms, 216 k-points) to 46 s (32 atoms, 108 k-points) on 16 vCPUs (AMD EPYC), summing to 81 s.", "r²SCAN relaxation (8 atoms, 432 k-points, 4 steps): 11 s on 4 vCPUs (AMD EPYC).", "r²SCAN single point with band energies (8 atoms, 507 k-points, bands at 164 k-points): 26 s on 4 vCPUs (AMD EPYC).", "r²SCAN single point with density of states (8 atoms, 243 k-points, 1,944-point k-mesh for the density of states): 20 s on 4 vCPUs (AMD EPYC).", "r²SCAN+SOC single point with density of states (8 atoms, 243 k-points, 1,944-point k-mesh for the density of states): 18 s on 16 vCPUs (AMD EPYC).", "Together these used 37 vCPU-minutes."]}}